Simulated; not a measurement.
{"formula": "CaBrF", "space_group": "P4/nmm", "property": "electric field gradients and quadrupole couplings", "method": {"name": "r²SCAN+rVV10", "program": "dft", "known_error": "In our tests on 74 crystals, 83 quadrupole couplings of various elements lay typically 10% from the measured ones, and within 25% four times in five, though small ones can be far off."}, "notes": ["The gradients are for atoms at rest. Vzz is the tensor's principal value of largest size. A coupling is the size of eQVzz/h, for the isotope's tabulated quadrupole moment Q (Stone, IAEA, INDC(NDS)-0833, 2021).", "The remaining notes are on the crystal's structure and ground state.", "The gap of a halide in r²SCAN+rVV10 is typically 25 to 35% too narrow, by our tests."], "values": {"sites": {"Ca": {"Vzz_1e21_V_per_m2": 1.36, "asymmetry": 0.0, "isotope": "43Ca", "quadrupole_coupling_size_MHz": 1.35, "highest_NQR_line_MHz": 0.289}, "Br": {"Vzz_1e21_V_per_m2": -6.36, "asymmetry": 0.0, "Vzz_axis": "along c", "isotope": "79Br", "quadrupole_coupling_size_MHz": 47.5, "highest_NQR_line_MHz": 23.8}, "F": {"Vzz_1e21_V_per_m2": 0.63, "asymmetry": 0.0}}}, "structure": {"origin_choice": 2, "cell": {"a": 3.855, "c": 7.993}, "sites": [["Ca", "2c", 0.25, 0.25, 0.1642], ["Br", "2c", 0.25, 0.25, 0.6665], ["F", "2a", 0.75, 0.25, 0]], "relaxed_in": "r²SCAN+rVV10", "starting_structure": "a calculated one, made by putting other elements into a structure from the Materials Project or the Crystallography Open Database and relaxing it with the learned potential PET-OMat"}, "ground_state": {"method": "r²SCAN+rVV10", "program": "dft", "energy_above_hull_meV_per_atom": 0, "magnetic_order": "none"}, "notes_on_the_results": {"notes": ["By Löwdin's projections, Br's p orbital along the axis of Vzz holds 1.86 electrons, and the two across it 1.82 each on average. These counts move charge from anions to cations, so they compare only between sites with like neighbours, and to about 0.03 electron. In our tests an imbalance of under 0.2 electron followed the gradient poorly."]}, "run_times": {"this_property": ["r²SCAN+rVV10 single point with electric field gradients (6 atoms, 294 k-points): 11 s on 4 vCPUs (Intel Xeon).", "r²SCAN+rVV10 single point (6 atoms, 294 k-points): 4 s on 4 vCPUs (AMD EPYC).", "Together these used 60 vCPU-seconds."]}}